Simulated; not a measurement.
{"formula": "LaY2Fe9", "space_group": "R-3m", "property": "magnetic moments under pressure", "method": {"name": "r²SCAN, from cells of slightly less and more volume with the shape and atoms relaxed, at 0 K", "program": "dft", "known_error": "In our tests of r²SCAN on three strongly magnetic metals, the net moment's fall with pressure was within 12% of the measured one in two of them, but three times too small in YFe₂, and in 29 crystals whose d ln m/d ln V was 1 or more, another meta-GGA found no magnetic order in half, and typically differed by a factor of two in the rest."}, "notes": ["The remaining notes are on the crystal's structure and ground state.", "r²SCAN puts the magnetic metals Cr, Fe and Co too low in energy beside many of their compounds, so one that has been made can seem unstable, most of all where that element is among its competing phases.", "r²SCAN can give a metal moments that are too large, or that the real one lacks, and can choose the wrong order."], "values": {"log_moment_slope_with_log_volume": 0.82, "hydrostatic_bulk_modulus_GPa": 91.3}, "structure": {"cell": {"a": 5.225, "c": 24.63}, "sites": [["La", "3a", 0, 0, 0], ["Y", "6c", 0, 0, 0.1421], ["Fe", "3b", 0, 0, 0.5], ["Fe", "6c", 0, 0, 0.3325], ["Fe", "18h", 0.1647, 0.8353, 0.4154]], "relaxed_in": "r²SCAN", "starting_structure": "a calculated one from the Alexandria database"}, "ground_state": {"method": "r²SCAN", "program": "dft", "energy_above_hull_meV_per_atom": 90, "magnetic_order": "ferrimagnetic"}, "notes_on_the_results": {"notes": ["With 2% less and more volume (steps of 0.02 in ln V), and the shape and atoms relaxed, in the same magnetic order, the pressure changes by +1.89 and −1.76 GPa, which is a bulk modulus of 91.3 GPa. Each 1% of volume changes a by 0.46% and c by 0.08%.", "The integral of the spin density's size, which is 2.41 μB per atom, changes by −1.66% when squeezed and by +1.62% when stretched, so d ln m/d ln V is 0.82. The net moment changes by −0.163 and +0.149 μB per formula unit."]}, "run_times": {"this_property": ["r²SCAN relaxation in a fixed cell, 5 runs (12 atoms, 500 k-points, spin-polarised): from 32 s (3 steps) to 71 s (4 steps) on 16 vCPUs (Intel Xeon), summing to 4.1 min."]}}